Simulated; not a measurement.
{"formula": "BiI3", "space_group": "P-31m", "property": "one free layer's structure and bands, and the energy to peel it off the crystal", "method": {"name": "r²SCAN+rVV10, with HSE06 for the gap that is marked so", "program": "dft", "known_error": "In our tests its exfoliation energies lay within the wide scatter of measurements for three crystals and 35% under the one measurement for a fourth, the gaps of 11 monolayers were on average a fifth narrower than tunnelling spectra give on a substrate (which itself narrows them), and the ionisation energies of three dichalcogenides were within 0.15 eV of the usual values on a substrate, so that with the narrow gaps their affinities came out 0.4 to 0.6 eV too large, while wide-gap BN's ionisation energy was 1.5 eV too small. Those tests were all without HSE06."}, "notes": ["Here k is in the reciprocal vectors of the layer's cell.", "The layer's other figures leave out spin–orbit coupling.", "The shortest contact between the crystal's layers is I–I.", "The layer was relaxed with about 14 Å of vacuum between its images, keeping its symmetry, and wasn't tested for distortions or unstable vibrations. Its cell is converged to about 0.3% by its stress, with any steps made between relaxations in fixed cells.", "The space group and the ground state are the bulk crystal's, as are the sizes of the errors in the later notes, though their warnings about the method hold for the layer too.", "The remaining notes are on the crystal's structure and ground state.", "Without spin–orbit coupling, the gap in r²SCAN+rVV10 of a compound of Pb, Bi or Po can be far wider than the real one, as it is in PbTe and Bi₂Te₃.", "With spin–orbit coupling a gap in r²SCAN+rVV10 is usually too narrow, so it needn't be nearer the real one than the gap without."], "caution": "Some of these results are doubtful; see the notes after them.", "structure": {"free_layer": {"layer_group_in_its_standard_setting": "p-31m", "cell": {"a": 7.568, "b": 7.568, "gamma": 120.0}, "columns": ["element", "x", "y", "height_Å"], "atoms": [["Bi", 0.3333, 0.6667, 0.0], ["Bi", 0.6667, 0.3333, 0.0], ["I", 0.0, 0.3391, -1.811], ["I", 0.3391, 0.0, -1.811], ["I", 0.6609, 0.6609, -1.811], ["I", 0.0, 0.6609, 1.811], ["I", 0.3391, 0.3391, 1.811], ["I", 0.6609, 0.0, 1.811]], "relaxed_in": "r²SCAN+rVV10"}, "bulk_crystal": {"cell": {"a": 7.532, "c": 7.001}, "sites": [["Bi", "2c", "1/3", "2/3", 0], ["I", "6k", 0.3336, 0, 0.2572]], "relaxed_in": "r²SCAN+rVV10", "starting_structure": "a calculated one from the Materials Project"}}, "values": {"exfoliation_energy_meV_per_Å2": 11.5, "exfoliation_energy_meV_per_atom": 70, "exfoliation_energy_from_a_better_stacking_meV_per_Å2": 12.0, "layer_band_gap_eV": 2.91, "layer_gap_is_direct": false, "layer_least_direct_gap_eV": 3.06, "layer_valence_top_at": "a point near k = (0.22, 0.02)", "layer_conduction_bottom_at": "Γ", "layer_band_gap_hse06_eV": 3.27, "layer_band_gap_with_spin_orbit_eV": 1.73, "layer_ionisation_energy_eV": 6.74, "layer_electron_affinity_eV": 3.83, "layer_magnetic_order": "none", "layer_thickness_between_outermost_nuclei_Å": 3.62, "layer_strain_when_freed_percent": 0.5, "layer_spacing_in_the_crystal_Å": 7.0, "shortest_contact_between_layers_Å": 4.22}, "ground_state": {"method": "r²SCAN+rVV10", "program": "dft", "energy_above_hull_meV_per_atom": 0, "magnetic_order": "none"}, "notes_on_the_results": {"notes": ["By an estimate from runs of rigid layers, the crystal would gain 0.5 meV/Å² by sliding its layers to another stacking.", "Where the edges lie is less sure than the gap, since other valleys may come close.", "In HSE06, by the DFT code, at the same positions and without spin–orbit coupling, the layer's gap is 3.27 eV, indirect by 0.18 eV. The crystal's gap in HSE06 is 2.88 eV.", "In the DFT code's r²SCAN+rVV10, the layer's gap is 1.73 eV with spin–orbit coupling and 2.91 eV without."]}, "run_times": {"this_property": ["r²SCAN+rVV10 single point, 9 runs (8 atoms): from 9 s (36 k-points) to 13 s (9 k-points, cell with vacuum) on 4 vCPUs (AMD EPYC), summing to 1.7 min.", "r²SCAN+rVV10 relaxation in a fixed cell, 3 runs (8 atoms, 9 k-points, cell with vacuum, 4 steps): 13 to 16 s each on 4 vCPUs (AMD EPYC), summing to 44 s.", "r²SCAN+rVV10 single point with band energies, 4 runs (8 atoms, 9 k-points, cell with vacuum): from 12 s to 18 s (both of those: bands at 31 k-points) on 16 vCPUs (AMD EPYC), summing to 59 s.", "HSE06 single point with band energies (8 atoms, 12 k-points, bands at 4 k-points, cell with vacuum): 31 s on 32 vCPUs (AMD EPYC).", "HSE06 single point (8 atoms, 36 k-points): 13 s on 16 vCPUs (AMD EPYC).", "r²SCAN+rVV10+SOC single point with band energies, 2 runs (8 atoms, 12 k-points, cell with vacuum): 14 s (bands at 10 k-points) and 28 s (with a search for the band edges over many further k-points) on 16 vCPUs (AMD EPYC).", "Together these used 57 vCPU-minutes."]}}